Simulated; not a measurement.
{"formula": "Cs2PtTeO6", "space_group": "P-3m1", "property": "spin–orbit splittings at the band edges", "method": {"name": "r²SCAN with spin–orbit coupling", "program": "dft", "known_error": "In our tests on 11 semiconductors with no atom heavier than tellurium, r²SCAN's split-off energies were typically 5% under the measured ones (in Carrier and Wei, arXiv:cond-mat/0403409), while its gaps are usually too narrow, and its spin splittings have had only one test against measurement (Sakano et al., arXiv:1205.3005)."}, "notes": ["The bands, and so the gap, were made self-consistent with spin–orbit coupling, with no atom moved.", "The crystal has an inversion, which with time reversal keeps every level twofold, so no band's spins are split.", "The remaining notes are on the crystal's structure and ground state.", "In our tests on compounds of Rh, Ir, Pd, Pt or Au with oxygen or a halogen, the gap in r²SCAN was typically 30 to 50% narrower than HSE06's, which may itself be too wide.", "With spin–orbit coupling a gap in r²SCAN is usually too narrow, so it needn't be nearer the real one than the gap without."], "values": {"r²SCAN_gap_without_the_coupling_eV": 3.2, "r²SCAN_gap_with_the_coupling_eV": 3.02, "valence_top_at": "Γ", "conduction_bottom_at": "L", "valence_spin_splitting_meV": 0, "valence_spin_splitting_coefficient_α_eV_Å": 0, "conduction_spin_splitting_meV": 0, "conduction_spin_splitting_coefficient_α_eV_Å": 0}, "structure": {"cell": {"a": 6.434, "c": 5.432}, "sites": [["Cs", "2d", "1/3", "2/3", 0.1992], ["Pt", "1a", 0, 0, 0], ["Te", "1b", 0, 0, 0.5], ["O", "6i", 0.1315, 0.8685, 0.7385]], "relaxed_in": "r²SCAN", "starting_structure": "a guess, made by putting other elements into another crystal's structure, and relaxing or resizing it with learned potentials"}, "ground_state": {"method": "r²SCAN", "program": "dft", "energy_above_hull_meV_per_atom": 0, "magnetic_order": "none"}, "notes_on_the_results": {"notes": ["Without the coupling, neither edge is a threefold level that lies clear of the other bands, so no split-off energy is given."]}, "run_times": {"this_property": ["r²SCAN+SOC single point with band energies (10 atoms, 60 k-points, with a search for the band edges over many further k-points): 7 s on 16 vCPUs (AMD EPYC)."]}}